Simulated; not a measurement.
{"formula": "KCu2Cl4", "space_group": "Fddd", "property": "plasma frequency and Fermi velocity", "method": {"name": "r²SCAN+U+rVV10 (U = 3 eV on Cu)", "program": "The DFT code and BoltzTraP2 26.3.1", "known_error": "In our tests on 28 metals, its plasma frequencies missed the measured ones by 13% in the median and were mostly too high, most of all in the magnets Fe and FeSn, at 1.7 and 2.6 times the measured."}, "notes": ["BoltzTraP2 interpolated the bands from 280 irreducible k-points. The sums over the Fermi surface are at 300 K, without spin–orbit coupling. The plasma frequency is Drude's, unscreened. All electrons are taken to have one mean free path λ, which isn't calculated. Correlations that make electrons heavier are left out.", "These figures depend on the U, and this method can leave a real Mott insulator metallic.", "These are the figures of the magnetic order that is given, and can change much with that order.", "The remaining notes are on the crystal's structure and ground state.", "r²SCAN+U+rVV10 can choose the wrong magnetic order, or give one to a crystal that really has none."], "caution": "Some of these results are doubtful; see the notes after them.", "values": {"plasma_frequency_eV": 1.25, "rms_fermi_velocity_1e5_m_per_s": 1.31, "resistivity_times_mean_free_path_1e-16_ohm_m2": 45.4, "lowest_plasma_frequency_eV": 0.13, "highest_plasma_frequency_eV": 1.59, "resistivity_times_mean_free_path_along_best_axis_1e-16_ohm_m2": 27.9, "resistivity_times_mean_free_path_along_worst_axis_1e-16_ohm_m2": null, "spin_polarisation_of_current_percent": -100}, "structure": {"origin_choice": 2, "cell": {"a": 8.094, "b": 10.684, "c": 15.358}, "sites": [["K", "8a", 0.125, 0.125, 0.125], ["Cu", "16d", 0.5, 0.5, 0.5], ["Cl", "32h", 0.0314, 0.2861, 0.9732]], "relaxed_in": "r²SCAN+U+rVV10 (U = 3 eV on Cu)", "starting_structure": "a calculated one from the Alexandria database"}, "ground_state": {"method": "r²SCAN+U+rVV10", "program": "dft", "energy_above_hull_meV_per_atom": 76, "magnetic_order": "ferromagnetic", "kind_of_order_is_decided_in_this_method": false}, "notes_on_the_results": {"notes": ["The plasma frequency is 1.59 eV along b, 1.46 along a and 0.13 along c, with a root mean square of 1.25.", "The resistivity times λ is 27.9 × 10⁻¹⁶ Ω m² along b, 33.6 along a and 2300 along c, with a harmonic mean of 45.4. A product of over 999 isn't given as a value, since it is only rough, and the k-mesh's noise can make it far too low.", "The mean plasma frequency is 0.00 eV for the majority spin and 1.25 eV for the minority spin, which add in squares. In these sums the two spins have 0.00 and 0.82 states per eV and atom. With one relaxation time, the current's spin polarisation is 100%, in favour of the minority spin.", "A plasma frequency under 0.2 eV may be mostly the k-mesh's noise.", "The remaining notes are on the crystal's structure and ground state.", "The magnetic order is undecided, since the lowest states are too close to rank with confidence.", "The crystal comes out as a metal with its U, which suits insulators: a U favours moments, and an order of charges or orbitals that would open a gap can be missed."]}, "run_times": {"this_property": ["r²SCAN+U+rVV10 single point with band energies, 5 runs (14 atoms, 288 k-points, spin-polarised): from 41 s (bands at 48 k-points) to 1.8 min (bands at 280 k-points) on 16 vCPUs (Intel Xeon), summing to 6.0 min.", "BoltzTraP2, band interpolation and Boltzmann transport, 3 runs (14 atoms, 4 bands): from 3 s (48 irreducible k-points) to 3 s (280 irreducible k-points) on 4 vCPUs (Intel Xeon), summing to 9 s.", "Together these used 97 vCPU-minutes."]}}